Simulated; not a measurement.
{"material": "Pd5ZnP", "structure_type": "space group P4/mmm", "space_group": "P4/mmm (123)", "method": "Plane-wave PAW DFT, on a perfect, fully ordered crystal. r²SCAN, PBEsol and RPBE each relaxed it at 0 K within its space group, and searched its primitive cell for a lower electronic or magnetic state. Each keeps its own lattice. The main method is r²SCAN, whose lattice and moments any further method takes, with no such search. Spin–orbit coupling is left out unless it's named. Each film or square line is a flawless single crystal at 295 K, with the bulk's bands, and with walls that are assumed to scatter every electron diffusely. Grain boundaries, liners, surface states and confinement are left out, so the narrowest widths only show that model's limit. It's solved in the relaxation-time approximation, in which each state takes the transport time of the nearest patch of the Fermi surface in the bulk's full Boltzmann solution for scattering by phonons. A mean is over 192 evenly spread orientations, as for long grains in series.", "lab_check": "This model passed its lab check on elemental metals' films. With diffuse faces the main method differed from 16 measured rises in resistivity of thin single-crystal films, of 6 elemental metals and nearly all from one laboratory, by 39% on average (12 too low), where our limit for passing is 50%, and gave about half of the one magnet's. It differed from 12 less certain values by a factor of 1.5 on average. An earlier study of this model missed a stricter limit on more films. Lines are unchecked. No compound has a firm check.", "conventional_cell_by_method": {"r²SCAN": {"a_A": 3.8918, "c_A": 6.8036}, "PBEsol": {"a_A": 3.8667, "c_A": 6.7508}, "RPBE": {"a_A": 3.9571, "c_A": 6.9321}}, "primitive_cell_in_r²SCAN": {"vectors_A": [[3.8918, 0.0, 0.0], [0.0, 3.8918, 0.0], [0.0, 0.0, 6.8036]], "fractional_sites": [["Pd", 0.0, 0.0, 0.0], ["Pd", 0.0, 0.5, 0.2924], ["Pd", 0.5, 0.0, 0.2924], ["Pd", 0.0, 0.5, 0.7076], ["Pd", 0.5, 0.0, 0.7076], ["Zn", 0.5, 0.5, 0.0], ["P", 0.0, 0.0, 0.5]]}, "largest_difference_from_a_fuller_solution_on_the_Cartesian_axes_at_5_to_20_nm_percent": {"r²SCAN": 0.6, "PBEsol": 0.8, "RPBE": 0.8, "r²SCAN with spin–orbit coupling": 0.8}, "widths_nm": [2, 3, 4, 5, 7, 10, 15, 20, 30, 50], "mean_resistivity_uohm_cm": {"r²SCAN": {"bulk": 12.1, "film": [46.4, 36.3, 30.8, 27.4, 23.3, 20.0, 17.4, 16.0, 14.6, 13.6], "line": [92.0, 65.7, 52.5, 44.4, 35.1, 28.1, 22.6, 19.8, 17.1, 15.0]}, "PBEsol": {"bulk": 13.7, "film": [47.4, 37.4, 32.0, 28.7, 24.6, 21.4, 18.8, 17.5, 16.1, 15.1], "line": [90.1, 65.1, 52.4, 44.7, 35.9, 29.1, 23.8, 21.2, 18.5, 16.5]}, "RPBE": {"bulk": 14.0, "film": [50.0, 39.2, 33.5, 29.9, 25.6, 22.2, 19.4, 18.0, 16.5, 15.4], "line": [96.5, 69.3, 55.6, 47.3, 37.7, 30.4, 24.7, 21.9, 19.1, 16.9]}, "r²SCAN with spin–orbit coupling": {"bulk": 12.5, "film": [47.2, 36.9, 31.4, 27.9, 23.7, 20.4, 17.8, 16.4, 15.0, 13.9], "line": [93.1, 66.5, 53.1, 45.0, 35.7, 28.6, 23.0, 20.2, 17.5, 15.3]}}, "least_and_most_of_the_orientations_tried_in_r²SCAN_uohm_cm": {"film": {"5 nm": [18.0, 36.2], "10 nm": [14.7, 24.7], "20 nm": [12.7, 18.6]}, "line": {"5 nm": [26.6, 52.7], "10 nm": [19.0, 32.2], "20 nm": [14.9, 22.0]}}, "by_top_face_in_r²SCAN_uohm_cm": {"(001), with the current along [100]": {"film": {"5 nm": 25.7, "10 nm": 19.7, "20 nm": 16.3}, "line": {"5 nm": 42.2, "10 nm": 27.3, "20 nm": 19.8}}, "(001), with the current at right angles to [100]": {"film": {"5 nm": 25.7, "10 nm": 19.7, "20 nm": 16.3}, "line": {"5 nm": 42.1, "10 nm": 27.3, "20 nm": 19.8}}, "(100), with the current along [010]": {"film": {"5 nm": 24.0, "10 nm": 18.9, "20 nm": 16.0}, "line": {"5 nm": 42.1, "10 nm": 27.3, "20 nm": 19.8}}, "(100), with the current at right angles to [010]": {"film": {"5 nm": 18.0, "10 nm": 14.7, "20 nm": 12.7}, "line": {"5 nm": 26.6, "10 nm": 19.0, "20 nm": 14.9}}, "(110), with the current along [1-10]": {"film": {"5 nm": 36.2, "10 nm": 24.7, "20 nm": 18.6}, "line": {"5 nm": 50.4, "10 nm": 31.5, "20 nm": 21.8}}, "(110), with the current at right angles to [1-10]": {"film": {"5 nm": 19.9, "10 nm": 15.5, "20 nm": 13.1}, "line": {"5 nm": 26.9, "10 nm": 19.2, "20 nm": 15.1}}, "(101), with the current along [010]": {"film": {"5 nm": 26.9, "10 nm": 20.1, "20 nm": 16.4}, "line": {"5 nm": 42.6, "10 nm": 27.6, "20 nm": 20.0}}, "(101), with the current at right angles to [010]": {"film": {"5 nm": 26.8, "10 nm": 19.1, "20 nm": 15.0}, "line": {"5 nm": 36.3, "10 nm": 23.8, "20 nm": 17.3}}, "(111), with the current along [1-10]": {"film": {"5 nm": 34.3, "10 nm": 23.8, "20 nm": 18.2}, "line": {"5 nm": 50.6, "10 nm": 31.6, "20 nm": 21.9}}, "(111), with the current at right angles to [1-10]": {"film": {"5 nm": 23.3, "10 nm": 17.3, "20 nm": 14.1}, "line": {"5 nm": 34.5, "10 nm": 22.7, "20 nm": 16.7}}}, "mean_resistivity_of_a_10_nm_line": {"range_across_methods_as_percent_of_their_mean": 7.9, "over_copper's_in_the_same_functional": {"r²SCAN": 3.46, "PBEsol": 3.63, "RPBE": 3.5, "r²SCAN with spin–orbit coupling": 3.52}}, "mean_resistivity_of_a_5_nm_line": {"range_across_methods_as_percent_of_their_mean": 6.3, "over_copper's_in_the_same_functional": {"r²SCAN": 3.06, "PBEsol": 3.12, "RPBE": 3.06, "r²SCAN with spin–orbit coupling": 3.1}}, "run_times": ["r²SCAN relaxation of the crystal, with a search for lower electronic states, in the DFT code (7 atoms): 97 s on 32 vCPUs (Intel Xeon).", "PBEsol relaxation of the crystal, with a search for lower electronic states, in the DFT code (7 atoms): 32 s on 32 vCPUs (AMD EPYC).", "RPBE relaxation of the crystal, with a search for lower electronic states, in the DFT code (7 atoms): 72 s on 32 vCPUs (Intel Xeon).", "r²SCAN phonons and phonon-limited resistivity, in the DFT code (7 atoms): 1,568 s on 32 vCPUs (AMD EPYC 9755).", "PBEsol phonons and phonon-limited resistivity, in the DFT code (7 atoms): 783 s on 32 vCPUs (AMD EPYC 9755).", "RPBE phonons and phonon-limited resistivity, in the DFT code (7 atoms): 1,022 s on 32 vCPUs (Intel Xeon).", "r²SCAN with spin–orbit coupling phonons and phonon-limited resistivity, in the DFT code (7 atoms): 8,937 s on 32 vCPUs (Intel Xeon)."]}